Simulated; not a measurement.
{"formula": "YZrBi", "space_group": "P4/nmm", "property": "optical response and colour of a metal", "method": {"name": "r²SCAN+rVV10", "program": "dft", "known_error": "In our tests on 21 metals, its reflectance near 633 nm missed the measured one by 4 percentage points in the median, but by 19 to 28 in copper, TiN and AuAl₂, and in an earlier test by 38 in VN."}, "notes": ["The spectrum is that of independent particles, without local fields or spin–orbit coupling. The free electrons' damping isn't calculated, but taken as 0.1 eV. The transitions between bands are smeared by 0.1 eV, and their lifetimes, which would smooth peaks and dips, are left out.", "A reflectance is a flat surface's at normal incidence, and the colour is that of its mirror reflection in daylight. They and ε are means over polarisations. The film is free-standing and has that mean ε, and the sunlight is AM1.5G. The sphere is far smaller than the wavelength, and a value for a range is a mean over photon energy. The dip is the lowest clear local minimum from 390 to 750 nm, and its place is only rough.", "These are the figures of the magnetic order that is given, and can change much with that order. The plasma energy and colour can be far off if the moments are false.", "The lowest plasmon is taken as the first energy at which ε₁ rises through zero with an ε₂ under 2, or under 5 if that zero is sharp. The strongest peak of energy loss can lie far higher. Over 8 eV ε₁ often grazes zero, so the plasmon can be many eV wide, and another zero could have counted. Its energy hasn't been tested against measurement.", "The remaining notes are on the crystal's structure and ground state.", "r²SCAN+rVV10 can give a metal moments that are too large, or that the real one lacks, and can choose the wrong order."], "caution": "The crystal's structure or ground state is in some doubt; see the notes after the results.", "values": {"unscreened_plasma_energy_of_free_electrons_eV": 3.26, "least_unscreened_plasma_energy_over_polarisations_eV": 1.82, "polarisation_of_plasmon_and_onset": "across c", "lowest_plasmon_eV": 15.24, "interband_onset_eV": null, "reflectance_percent": {"450 nm": 42, "550 nm": 41, "633 nm": 39, "650 nm": 40}, "permittivity_at_633_nm": {"ε1": 4.6, "ε2": 11}, "dip_in_reflectance": {"wavelength_nm": 610, "reflectance_percent": 38}, "interband_ε2": {"0.5 eV": 29, "0.75 eV": 20, "1 eV": 21, "1.25 eV": 19, "1.5 eV": 19, "2 eV": 11, "3 eV": 13, "5 eV": 9.2}, "colour_CIELAB": {"L*": 70, "a*": -2, "b*": -2, "C*": 3}, "sunlight_absorbed_by_an_opaque_piece_percent": 53, "daylight_through_a_10_nm_film_percent": 34, "width_of_hyperbolic_range_eV": 0.0, "absorption_of_a_small_sphere_in_water_um2_per_um3": {"400 to 700 nm": 14, "700 to 1350 nm": 7.0}, "mean_interband_ε2_from_800_to_2500_nm": 21}, "structure": {"origin_choice": 2, "cell": {"a": 4.341, "c": 8.4}, "sites": [["Y", "2c", 0.25, 0.25, 0.353], ["Zr", "2a", 0.75, 0.25, 0], ["Bi", "2c", 0.25, 0.25, 0.7356]], "relaxed_in": "r²SCAN+rVV10", "starting_structure": "a calculated one from the Alexandria database"}, "ground_state": {"method": "r²SCAN+rVV10", "program": "dft", "energy_above_hull_meV_per_atom": 39, "magnetic_order": "ferromagnetic", "kind_of_order_is_decided_in_this_method": false}, "notes_on_the_results": {"notes": ["The free electrons' plasma energy is 3.26 eV (3.8 across c and 1.8 along c). The plasmon is given for light polarised across c, where the crystal conducts best. That polarisation's ε₁ first rises through zero at 1.05 eV, but with an ε₂ of 22 that is too damped to count as a plasmon. The lowest zero that is sharp, or has little loss, is the plasmon at 15.24 eV.", "Up to 8 eV, the mean ε₂ of the transitions between bands has a local peak of 14 at 2.5 eV. For light polarised across c, the ε₂ of the transitions between bands is already over 1 at 0.3 eV, the lowest energy that is looked at, so no onset is given. A clear window, in which it stays under 1 just above the plasmon, is looked for only where the plasmon lies under 5 eV.", "At 633 nm, by axis, ε is 5.4 + 9.5i across c and 3.0 + 15i along c. Depending on the polarisation, it reflects 35% across c and 46% along c, a contrast of 11 points.", "The absorption of a small sphere of it in water has no strong, clear peak between 0.5 and 5 eV, but rises to 47 μm² per μm³ by 5 eV. The sphere's plasmon needs ε₁ near −3.5 and a small ε₂.", "From 0.3 eV, the lowest energy that is looked at, to 1.05 eV, ε₁ is negative for one polarisation and positive for another, and that is the widest of several such stretches. But to count as hyperbolic it has to be larger in size than ε₂ in both, and no such range is 0.05 eV wide. Within that stretch it comes nearest at 0.69 eV, where ε is −12 + 28i across c and 9.0 + 21i along c.", "The remaining notes are on the crystal's structure and ground state.", "The magnetic order is undecided, since a rougher run with opposed spins, which are slight within the atomic spheres, ended near or below parallel spins and wasn't followed up."]}, "run_times": {"this_property": ["r²SCAN+rVV10 single point with independent-particle optics (6 atoms, 512 k-points, 104 bands, k·p interpolation between the k-points, spin-polarised): 2.1 min on 4 vCPUs (AMD EPYC)."]}}